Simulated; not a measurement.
{"title": "Co-reactant's ligand exchange, on β-Si₃N₄(0001) with 6.0 NH₂ and 6.0 NH per nm²: first ZrCp(NMe₂)₃ binds at N–H and loses NMe₂ as HNMe₂; then NH₃ replaces the grafted group's NMe₂ with NH₂, releasing HNMe₂ (twice); and in this step NH₃ replaces the grafted group's Cp with NH₂, releasing CpH", "sort": "co-reactant's ligand exchange", "process": "Steps of this sort occur in a co-reactant's half-cycle of atomic layer deposition. These molecules and this surface are one of many combinations that were calculated for comparison, and need not be a working process.", "equation": "N–Zr(C₅H₅)(NH₂)₂* + NH₃ → N–Zr(NH₂)₃* + CpH", "notation": "A star marks what is bound to the surface. The atoms before a grafted atom count the surface's hydrogens that its ligands have taken, and it may be bonded to more. Cp is cyclopentadienyl and NMe₂ is dimethylamido.", "surface": "β-Si₃N₄(0001) with 6.0 NH₂ and 6.0 NH per nm², carrying the product of N–H* + ZrCp(NMe₂)₃ → N–Zr(C₅H₅)(NMe₂)₂* + HNMe₂, and then of N–Zr(C₅H₅)(NMe₂)₂* + NH₃ → N–Zr(C₅H₅)(NH₂)(NMe₂)* + HNMe₂, and then of N–Zr(C₅H₅)(NH₂)(NMe₂)* + NH₃ → N–Zr(C₅H₅)(NH₂)₂* + HNMe₂. Its Zr atom is bonded to one NH of the face's own", "molecules": ["ZrCp(NMe₂)₃, (cyclopentadienyl)tris(dimethylamido)zirconium", "NH₃, ammonia", "CpH, cyclopentadiene"], "method": {"slab": "The slab was cut from the bulk crystal, with five atomic planes. Its lowest layers are held at the bulk's places, and their cut bonds are capped with H. Its top was annealed with the learned potential PET-MAD-S 1.6, and r²SCAN+rVV10 then chose among several forms. The cell has r²SCAN+rVV10's own lattice constants. The crystal's own narrow channels run straight through the slab, to its held back. For this record DFT relaxed all but the 60 held atoms of the slab's 175 (ZrSi₄₅C₅H₅₃N₇₁), in a periodic cell of 13.16 by 13.16 Å at 120° (1.50 nm²) that is 27.5 Å high. Any DFT that went into making the slab beforehand, as for its lattice constants, was done in our DFT code, another plane-wave PAW code.", "dft": "Plane-wave PAW DFT in VASP 6.6.1, with a cutoff of 500 eV, the Γ point alone, Gaussian smearing of 0.01 eV and a dipole correction. Each gas is one molecule in a box, at the same cutoff. The PAW datasets are VASP's C_GW_new, H_GW, N_GW_new, Si and Zr_sv_GW, whose projectors are applied in real space on slabs. Structures were converged on r²SCAN+rVV10's own forces, to 0.03 eV/Å unless a doubt says otherwise, by our optimiser, in which a learned potential only chooses the next point. Each energy is then a single point from a fresh start, with its total moment held at a whole number. Where a closed shell on a slab had orbitals that polarise easily, or a narrow gap, a start with opposed moments was tried too, and a triplet if that won, if the gap was narrow or, in r²SCAN+rVV10, if one atom had filled and empty levels close together. A molecule with a small gap was tried at other total moments. Other methods began from r²SCAN+rVV10's moments, and on a slab kept an open shell's total. The lowest state is given, and that search can miss a lower one. The values in HSE06-D3(BJ), rev-vdW-DF2 and RPBE are such single points on r²SCAN+rVV10's structures, and not those methods' own minima or saddles. RPBE has no dispersion term, so can put a state that dispersion binds, as it does a large adsorbed molecule, far too high. Short launches in RPBE start each run, seed its spins, and print the charges of r²SCAN+rVV10's orbitals, which they then hold still. Their energies and forces, of which VASP can warn, aren't used.", "search": "Paths were searched with the potential PET-MAD (PET-MAD-S 1.6, learned from r²SCAN without spin), with D3(BJ) added. From 6 choices of reacting atoms it relaxed 206 poses with the bonds half made, tried to climb from 32 of them to saddles, and drove the bonds from 20 other starts, and found 34 paths, repeats included. The choices were of these sorts: at the grafted Zr, with the molecule's hydrogen going straight to the C₅H₅; at the grafted Zr, with the molecule's proton passed on by an NH₂ bonded to one Si; at the grafted Zr, with the molecule's proton passed on by an NH bonded to two Si; at the grafted Zr, with the molecule's proton passed on by an NH bonded to one Si and one Zr. A second learned potential made 151 further searches for saddles and relaxed 200 poses of the adsorbed gas. 7 of the lowest paths were then tried in DFT. The record gives one that runs downhill from the gas if there is one, and otherwise the lowest, preferring those without side reactions. Each saddle has a negative curvature in DFT, and was followed down on both sides. A lower path, or another reaction altogether, may exist. Any barrier between the gas and the path's start wasn't searched for in DFT.", "clusters": "A value “on a cluster” is the slab's in HSE06-D3(BJ), plus the named method's less HSE06-D3(BJ)'s on C5H14N4Zr, which is cut from each structure around the reacting atoms, with H on its 1 cut bonds. A gas is its own cluster. Those runs are PySCF's, all-electron and scalar-relativistic (X2C), with density fitting and no counterpoise correction. The functionals are in x2c-TZVPPall with added diffuse functions, and the VV10 and rVV10 terms are evaluated on densities that were converged without them. CCSD(T) is on restricted Hartree–Fock orbitals in x2c-TZVPPall, with a frozen core, and without the empty natural orbitals that MP2 and HSE06 hardly fill. MP2 adds those orbitals and the step to x2c-QZVPPall with diffuse functions, without extrapolating. Whatever the cluster leaves out, such as most of a molecule's binding by dispersion, stays the hybrid's. As a test of the cut, the change from r²SCAN+rVV10 to HSE06-D3(BJ) in the barrier differs by 0.01 eV between cluster and slab, or 0% of that value. In six other cases, ωB97M-V's values on a cluster lay a mean 0.07 eV (6%) from its values on the whole slab in our DFT code, mostly binding more, and 0.19 eV (25%) for one adsorption.", "zero_point_terms": "They are harmonic, from the vibrations of 15 atoms at and around the reacting bonds, with all the others held. Each is for r²SCAN+rVV10's own states, and needn't suit a method whose value is between others. DFT's are from central differences of 0.03 Å, which soften the turning of an X–H, so that a free H₂'s or HF's reads up to about 200i cm⁻¹. "}, "known_errors": ["This sort of step missed our check against measurements. Against 4 measured apparent activation energies, of silanes with silica's OH and of water with Al–CH₃, with zero-point terms added, r²SCAN+rVV10 was off by 0.27 eV on average (31% of their mean size), and too low in 2. On the same structures the error was 0.26 eV (30%) in HSE06-D3(BJ), 0.28 eV (33%) in rev-vdW-DF2, 0.48 eV (56%) in RPBE. Of 5 differences over 0.3 eV between those cases, r²SCAN+rVV10 had the right sign in 3, and was off by 0.45 eV (55%) on average. One reference was measured in supercritical CO₂, and one is our slope through two measured rates. No barrier of a metal precursor, or on a nitride, was checked. As a rough test of energies, one molecule's ligand exchanges in r²SCAN+rVV10 released this share of a whole cycle's measured heat, which includes the film's condensation: 72% for Al₂O₃. These checks, and any counts of repeated searches, are from calculations in our DFT code, another code. On our DFT code's structures for 81 cases, VASP's barriers and energies differed from that code's by a mean 0.016 eV in r²SCAN+rVV10 (1.4% of their mean size), by 0.009 eV or less in HSE06-D3(BJ) and RPBE (under 1%), and by 0.031 eV in rev-vdW-DF2 (3%). In the 38 quickest of 64 cases that were repeated whole, r²SCAN+rVV10's values differed by a median 0.013 eV (1%). But three of those searches ended with another path or site, and had values up to fourfold, or 1.5 eV, apart.", "In 97 random steps of this kind, searched with one potential, a second search with twice the tries found a path more than 0.1 eV lower, or one with no barrier, in 16, where barriers averaged 0.9 eV. Three slower ones hadn't ended, and neither search can find a mechanism that wasn't among its routes.", "In our DFT code, a finer k-mesh moved barriers and reaction energies by under 0.01 eV on average (under 1%), and by 0.17 eV at most.", "Energies are electronic ones, extrapolated to no smearing, with no zero-point, thermal or entropy terms and no spin–orbit coupling. They hold for this slab and coverage, and the slab's size wasn't varied for this case."], "doubts": ["Some of these results are doubtful; see the notes after them."], "reacting_bonds": {"site_and_mechanism": "at the grafted Zr, with the molecule's hydrogen going straight to the C₅H₅", "bonds_to_form": ["H177–C158", "Zr157–N176"], "bonds_to_break": ["N176–H177"], "bonds_free_to_break_or_stay": ["Zr157–C158", "Zr157–C159", "Zr157–C160", "Zr157–C161", "Zr157–C162"]}, "outcome": "One saddle was found on the path.", "values": [{"quantity": "barrier", "definition": "The energy of the saddle less that of the adsorbed complex. The path itself starts 0.16 eV above the latter, and no barrier between those two was calculated.", "eV": {"r²SCAN+rVV10": 2.08, "CCSD(T) on a cluster": 2.3, "HSE06-D3(BJ)": 2.07, "rev-vdW-DF2": 1.94, "RPBE": 1.62, "ωB97M-V on a cluster": 2.26}, "agreement": "The slab's 3 methods with dispersion span 0.14 eV, or 7% of r²SCAN+rVV10's value.", "zero_point_term_to_add_eV": {"r²SCAN+rVV10": -0.21}}, {"quantity": "saddle's energy from the gas", "definition": "The energy of the saddle less that of the reactants apart. It's negative where the saddle lies below the gas's level.", "eV": {"r²SCAN+rVV10": 1.32, "CCSD(T) on a cluster": 1.54, "HSE06-D3(BJ)": 1.4, "rev-vdW-DF2": 1.28, "RPBE": 1.59, "ωB97M-V on a cluster": 1.52}, "agreement": "The slab's 3 methods with dispersion agree on the sign, and span 0.12 eV, or 9% of r²SCAN+rVV10's value. RPBE, without dispersion, has the same sign as r²SCAN+rVV10.", "zero_point_term_to_add_eV": {"r²SCAN+rVV10": -0.08}}, {"quantity": "reverse barrier", "definition": "The energy of the saddle less that of the path's end.", "eV": {"r²SCAN+rVV10": 0.42, "CCSD(T) on a cluster": 0.65, "HSE06-D3(BJ)": 0.56, "rev-vdW-DF2": 0.46, "RPBE": 0.85, "ωB97M-V on a cluster": 0.65}, "agreement": "The slab's 3 methods with dispersion span 0.14 eV, or 33% of r²SCAN+rVV10's value.", "zero_point_term_to_add_eV": {"r²SCAN+rVV10": -0.06}}, {"quantity": "adsorption energy", "definition": "The energy of the adsorbed complex less that of the reactants apart. It's negative where the gas binds, before it reacts. Only places near the reacting sites were searched.", "eV": {"r²SCAN+rVV10": -0.76, "CCSD(T) on a cluster": -0.77, "HSE06-D3(BJ)": -0.67, "rev-vdW-DF2": -0.66, "RPBE": -0.03, "ωB97M-V on a cluster": -0.74}, "agreement": "The slab's 3 methods with dispersion agree on the sign, and span 0.10 eV, or 13% of r²SCAN+rVV10's value.", "zero_point_term_to_add_eV": {"r²SCAN+rVV10": 0.13}}, {"quantity": "reaction energy", "definition": "The energy of the products apart less that of the reactants apart. It's negative where the step releases energy. The surface after was relaxed from this path's end, and may not be in its lowest form.", "eV": {"r²SCAN+rVV10": 1.21, "CCSD(T) on a cluster": 1.23, "HSE06-D3(BJ)": 1.19, "rev-vdW-DF2": 1.09, "RPBE": 0.56, "ωB97M-V on a cluster": 1.2}, "agreement": "The slab's 3 methods with dispersion agree on the sign, and span 0.12 eV, or 10% of r²SCAN+rVV10's value. RPBE, without dispersion, has the same sign as r²SCAN+rVV10.", "zero_point_term_to_add_eV": {"r²SCAN+rVV10": -0.04}}, {"quantity": "reaction energy to the lowest product found"}, {"quantity": "reaction energy before anything leaves", "definition": "The energy of the path's end less that of the reactants apart.", "eV": {"r²SCAN+rVV10": 0.9, "CCSD(T) on a cluster": 0.89, "HSE06-D3(BJ)": 0.84, "rev-vdW-DF2": 0.82, "RPBE": 0.74, "ωB97M-V on a cluster": 0.88}, "agreement": "The slab's 3 methods with dispersion agree on the sign, and span 0.08 eV, or 9% of r²SCAN+rVV10's value. RPBE, without dispersion, has the same sign as r²SCAN+rVV10.", "zero_point_term_to_add_eV": {"r²SCAN+rVV10": -0.02}}, {"quantity": "desorption energy of what leaves", "definition": "The energy of the products apart less that of the path's end. It includes the surface's relaxation afterwards, and no barrier to it was searched for.", "eV": {"r²SCAN+rVV10": 0.31, "CCSD(T) on a cluster": 0.34, "HSE06-D3(BJ)": 0.35, "rev-vdW-DF2": 0.27, "RPBE": -0.18, "ωB97M-V on a cluster": 0.33}, "agreement": "The slab's 3 methods with dispersion agree on the sign, and span 0.08 eV, or 26% of r²SCAN+rVV10's value. RPBE, without dispersion, has the opposite sign to r²SCAN+rVV10.", "zero_point_term_to_add_eV": {"r²SCAN+rVV10": -0.02}}], "rate_constants": {"about": "log₁₀ of rates in s⁻¹ over one saddle at one site, by harmonic transition-state theory. Each takes its method's energies, and r²SCAN+rVV10's quantum vibrations of the atoms that the zero-point terms cover, with those under 50 cm⁻¹ raised to that. The spread is that of the methods with dispersion. It isn't the whole error, since tunnelling, other paths, anharmonic motion and the other atoms' entropy are left out. None is given where a barrier is too low for the theory, or from a molecule that the method binds by under 3kT. They haven't been checked against measurements, and aren't rates of growth or etching.", "tables": [{"of": "From the gas over the saddle. It's for a free site and an ideal gas at 1 Torr, and holds while adsorbed molecules mostly desorb again. None is given where they would mostly fill the site.", "rates": [{"celsius": 100, "log10_per_second": {"r²SCAN+rVV10": -14.0, "CCSD(T) on a cluster": -16.9, "HSE06-D3(BJ)": -15.1, "rev-vdW-DF2": -13.4, "RPBE": -17.6, "ωB97M-V on a cluster": -16.7}, "spread_in_decades": 3.5}, {"celsius": 200, "log10_per_second": {"r²SCAN+rVV10": -10.4, "CCSD(T) on a cluster": -12.7, "HSE06-D3(BJ)": -11.3, "rev-vdW-DF2": -10.0, "RPBE": -13.3, "ωB97M-V on a cluster": -12.5}, "spread_in_decades": 2.7}, {"celsius": 300, "log10_per_second": {"r²SCAN+rVV10": -8.1, "CCSD(T) on a cluster": -10.0, "HSE06-D3(BJ)": -8.8, "rev-vdW-DF2": -7.7, "RPBE": -10.4, "ωB97M-V on a cluster": -9.8}, "spread_in_decades": 2.3}, {"celsius": 400, "log10_per_second": {"r²SCAN+rVV10": -6.4, "CCSD(T) on a cluster": -8.0, "HSE06-D3(BJ)": -7.0, "rev-vdW-DF2": -6.1, "RPBE": -8.4, "ωB97M-V on a cluster": -7.9}, "spread_in_decades": 1.9}]}, {"of": "From the adsorbed complex over the saddle. The molecule can desorb instead, so this doesn't rank gases by how readily they react.", "rates": [{"celsius": 100, "log10_per_second": {"r²SCAN+rVV10": -11.4, "CCSD(T) on a cluster": -14.5, "HSE06-D3(BJ)": -11.3, "rev-vdW-DF2": -9.7, "RPBE": null, "ωB97M-V on a cluster": -13.9}, "spread_in_decades": 4.8}, {"celsius": 200, "log10_per_second": {"r²SCAN+rVV10": -6.0, "CCSD(T) on a cluster": -8.4, "HSE06-D3(BJ)": -5.9, "rev-vdW-DF2": -4.6, "RPBE": null, "ωB97M-V on a cluster": -7.9}, "spread_in_decades": 3.8}, {"celsius": 300, "log10_per_second": {"r²SCAN+rVV10": -2.4, "CCSD(T) on a cluster": -4.4, "HSE06-D3(BJ)": -2.4, "rev-vdW-DF2": -1.3, "RPBE": null, "ωB97M-V on a cluster": -4.0}, "spread_in_decades": 3.1}, {"celsius": 400, "log10_per_second": {"r²SCAN+rVV10": 0.1, "CCSD(T) on a cluster": -1.6, "HSE06-D3(BJ)": 0.1, "rev-vdW-DF2": 1.1, "RPBE": null, "ωB97M-V on a cluster": -1.3}, "spread_in_decades": 2.7}]}, {"of": "Backwards from the path's end over the saddle. The molecule can desorb instead, so this doesn't rank gases by how readily they react.", "rates": [{"celsius": 100, "log10_per_second": {"r²SCAN+rVV10": 7.1, "CCSD(T) on a cluster": 4.1, "HSE06-D3(BJ)": 5.3, "rev-vdW-DF2": 6.6, "RPBE": null, "ωB97M-V on a cluster": 4.1}, "spread_in_decades": 3.0}, {"celsius": 200, "log10_per_second": {"r²SCAN+rVV10": 8.1, "CCSD(T) on a cluster": 5.7, "HSE06-D3(BJ)": 6.6, "rev-vdW-DF2": 7.7, "RPBE": null, "ωB97M-V on a cluster": 5.7}, "spread_in_decades": 2.4}, {"celsius": 300, "log10_per_second": {"r²SCAN+rVV10": 8.7, "CCSD(T) on a cluster": 6.7, "HSE06-D3(BJ)": 7.5, "rev-vdW-DF2": 8.4, "RPBE": null, "ωB97M-V on a cluster": 6.7}, "spread_in_decades": 2.0}, {"celsius": 400, "log10_per_second": {"r²SCAN+rVV10": 9.2, "CCSD(T) on a cluster": 7.5, "HSE06-D3(BJ)": 8.1, "rev-vdW-DF2": 8.9, "RPBE": null, "ωB97M-V on a cluster": 7.5}, "spread_in_decades": 1.7}]}]}, "notes": ["Where two minima follow each other on the path, the saddle between them wasn't located. They can differ in conformation or in bonding.", "HSE06-D3(BJ)'s exact exchange is on VASP's coarser grid (PRECFOCK = Fast). "], "states": {"about": "All of these are r²SCAN+rVV10's, unless a key names another method. An atom's number is its place in the cell, and a bonded neighbour is any atom within about 1.3 times the sum of the covalent radii, which at a saddle can be a mere contact. Energies count from the surface before the step, with any arriving gas far away. An imaginary wavenumber is from DFT's curvature along a direction that the optimiser's model gave, so its size is roughly a lower limit. Stiff vibrations are the harmonic ones above 1300 cm⁻¹, of the atoms around the reacting bonds alone. A slab's gap and edges are those of the whole thin slab at its k-points, surface states and underside included, so they aren't the material's own. Where a molecule has no bound empty level, its LUMO is a state of its box. The dipole is the whole cell's, and is positive where its positive end is on top. Bader's charges are from VASP's smooth valence density, in basins that critic2 found, and in tests lay up to 0.23 e from those of our DFT code (about 6% of Si's, and 10% of H's). Bader's charges are left out where their basins were doubtful, and on a slab with covalent bonds between like atoms, where their signs can mislead. Hirshfeld's are on another scale, and are usually several times smaller. ", "in_order": [{"state": "the surface before the step", "is": "a minimum", "lengths_Å": {"Zr157–C158": 2.53, "Zr157–C159": 2.53, "Zr157–C160": 2.55, "Zr157–C161": 2.58, "Zr157–C162": 2.57}, "bonded_neighbours_Å": {"Zr157": "N168 2.04, N149 2.07, N172 2.09, C159 2.53, C158 2.53, C160 2.55, C162 2.57, C161 2.58", "C158": "H163 1.08, C159 1.42, C162 1.42, Zr157 2.53", "C159": "H164 1.08, C160 1.42, C158 1.42, Zr157 2.53", "C160": "H165 1.08, C159 1.42, C161 1.42, Zr157 2.55", "C161": "H166 1.08, C162 1.41, C160 1.42, Zr157 2.58", "C162": "H167 1.08, C161 1.41, C158 1.42, Zr157 2.57"}, "hirshfeld_charges_e": {"C158": -0.1, "C159": -0.1, "C160": -0.1, "C161": -0.09, "C162": -0.09}, "gap_eV": {"r²SCAN+rVV10": 3.64, "HSE06-D3(BJ)": 4.11}, "band_edges_from_the_vacuum_eV": {"r²SCAN+rVV10": {"highest_filled": -4.38, "lowest_empty": -0.74}, "HSE06-D3(BJ)": {"highest_filled": -4.96, "lowest_empty": -0.86}}, "dipole_e_Å": 0.64}, {"state": "the arriving gas", "is": "a molecule of NH₃", "lengths_Å": {"N176–H177": 1.01}, "stiff_vibrations_per_cm": [1663, 1665, 3449, 3570, 3574], "bonded_neighbours_Å": {"N176": "H178 1.01, H177 1.01, H179 1.01", "H177": "N176 1.01"}, "bader_charges_e": {"N176": -1.23, "H177": 0.41}, "hirshfeld_charges_e": {"N176": -0.3, "H177": 0.1}, "homo_lumo_gap_eV": {"r²SCAN+rVV10": 6.21, "HSE06-D3(BJ)": 6.75}}, {"state": "the adsorbed complex", "is": "a minimum off the path, the lowest that was found with the gas whole, which may lie at another site", "energy_eV": -0.76, "lengths_Å": {"N176–H177": 1.02, "N176–Zr157": 2.46, "H179–Zr157": 2.96}, "bonded_neighbours_Å": {"Zr157": "N149 2.09, N172 2.10, N168 2.12, N176 2.46, C161 2.54, C160 2.56, C162 2.58, C159 2.59, C158 2.62", "N176": "H179 1.02, H177 1.02, H178 1.03, Zr157 2.46", "H177": "N176 1.02", "H179": "N176 1.02"}, "hirshfeld_charges_e": {"N176": -0.24, "H177": 0.09, "H179": 0.11}, "gap_eV": {"r²SCAN+rVV10": 3.57, "HSE06-D3(BJ)": 4.07}, "dipole_e_Å": 0.59}, {"state": "the path's start", "is": "a minimum", "energy_eV": -0.6, "lengths_Å": {"H177–C158": 2.87, "Zr157–N176": 2.46, "N176–H177": 1.02, "Zr157–C158": 2.58, "Zr157–C159": 2.54, "Zr157–C160": 2.55, "Zr157–C161": 2.59, "Zr157–C162": 2.63}}, {"state": "intermediate 1", "is": "a minimum", "energy_eV": 0.1, "lengths_Å": {"H177–C158": 2.21, "Zr157–N176": 2.4, "N176–H177": 1.02, "Zr157–C158": 3.91, "Zr157–C159": 3.43, "Zr157–C160": 2.55, "Zr157–C161": 2.61, "Zr157–C162": 3.49}}, {"state": "the saddle", "is": "a saddle", "energy_eV": 1.32, "lengths_Å": {"H177–C158": 1.24, "Zr157–N176": 2.17, "N176–H177": 1.6, "Zr157–C158": 3.74, "Zr157–C159": 3.8, "Zr157–C160": 3.21, "Zr157–C161": 2.79, "Zr157–C162": 3.24}, "angles_deg": {"N176–H177–C158": 160, "Zr157–C158–H177": 46, "H177–N176–Zr157": 106, "C158–Zr157–N176": 48, "C159–Zr157–N176": 57, "C160–Zr157–N176": 77, "C161–Zr157–N176": 85, "C162–Zr157–N176": 66}, "imaginary_wavenumber_per_cm": 497, "bonded_neighbours_Å": {"Zr157": "N149 2.05, N172 2.07, N168 2.08, N176 2.17, C161 2.79", "C158": "H163 1.09, H177 1.24, C162 1.46, C159 1.46", "C159": "H164 1.08, C160 1.37, C158 1.46", "C160": "H165 1.08, C159 1.37, C161 1.45", "C161": "H166 1.09, C162 1.37, C160 1.45, Zr157 2.79", "C162": "H167 1.08, C161 1.37, C158 1.46", "N176": "H178 1.02, H179 1.02, Zr157 2.17", "H177": "C158 1.24"}, "hirshfeld_charges_e": {"C158": -0.1, "C159": -0.05, "C160": -0.08, "C161": -0.09, "C162": -0.05, "N176": -0.34, "H177": 0.04}, "gap_eV": {"r²SCAN+rVV10": 2.8, "HSE06-D3(BJ)": 3.71}, "dipole_e_Å": 0.74}, {"state": "the path's end", "is": "a minimum", "energy_eV": 0.9, "lengths_Å": {"H177–C158": 1.1, "Zr157–N176": 2.05, "N176–H177": 4.32, "Zr157–C158": 5.78, "Zr157–C159": 5.3, "Zr157–C160": 4.34, "Zr157–C161": 4.17, "Zr157–C162": 5.08}, "bonded_neighbours_Å": {"Zr157": "N176 2.05, N149 2.05, N168 2.06, N172 2.08", "C158": "H163 1.10, H177 1.10, C159 1.50, C162 1.50", "C159": "H164 1.08, C160 1.35, C158 1.50", "C160": "H165 1.08, C159 1.35, C161 1.46", "C161": "H166 1.08, C162 1.35, C160 1.46", "C162": "H167 1.08, C161 1.35, C158 1.50", "N176": "H178 1.01, H179 1.02, Zr157 2.05", "H177": "C158 1.10"}, "hirshfeld_charges_e": {"C158": -0.07, "C159": -0.05, "C160": -0.05, "C161": -0.05, "C162": -0.05, "N176": -0.42, "H177": 0.06}, "gap_eV": {"r²SCAN+rVV10": 2.93, "HSE06-D3(BJ)": 3.93}, "dipole_e_Å": 0.65}, {"state": "the surface after the step", "is": "a minimum", "lengths_Å": {"Zr157–N176": 2.05}, "stiff_vibrations_per_cm": [1522, 3498, 3594], "bonded_neighbours_Å": {"Zr157": "N168 2.05, N149 2.05, N176 2.05, N172 2.08", "N176": "H178 1.01, H179 1.01, Zr157 2.05"}, "bader_charges_e": {"Zr157": 2.44, "N176": -1.47}, "hirshfeld_charges_e": {"N176": -0.42}, "gap_eV": {"r²SCAN+rVV10": 3.62, "HSE06-D3(BJ)": 4.08}, "band_edges_from_the_vacuum_eV": {"r²SCAN+rVV10": {"highest_filled": -4.39, "lowest_empty": -0.77}, "HSE06-D3(BJ)": {"highest_filled": -4.99, "lowest_empty": -0.9}}, "dipole_e_Å": 0.63}, {"state": "the leaving gas", "is": "a molecule of C₅H₆", "lengths_Å": {"H177–C158": 1.1}, "bonded_neighbours_Å": {"C158": "H177 1.10, H163 1.10, C162 1.50, C159 1.50", "C159": "H164 1.08, C160 1.35, C158 1.50", "C160": "H165 1.08, C159 1.35, C161 1.46", "C161": "H166 1.08, C162 1.35, C160 1.46", "C162": "H167 1.08, C161 1.35, C158 1.50", "H177": "C158 1.10"}, "hirshfeld_charges_e": {"C158": -0.07, "C159": -0.05, "C160": -0.06, "C161": -0.06, "C162": -0.05, "H177": 0.06}, "homo_lumo_gap_eV": {"r²SCAN+rVV10": 4.14, "HSE06-D3(BJ)": 4.99}}]}, "structures": {"about": "Positions in Å of the reacting groups and the atoms that hold them, with the vacuum along +z. The slab is periodic in its plane, so two bonded atoms may be printed a cell apart. The minima and saddles are r²SCAN+rVV10's.", "the path's start": "Zr157 0.45 4.59 16.46; C158 -0.77 6.69 17.34; C159 -0.27 5.98 18.46; C160 -0.99 4.77 18.56; C161 -1.92 4.73 17.50; C162 -1.80 5.92 16.76; H163 -0.42 7.65 16.98; H164 0.52 6.31 19.13; H165 -0.82 3.99 19.30; H166 -2.60 3.92 17.28; H167 -2.35 6.16 15.86; N176 2.15 6.36 16.43; H177 1.76 7.24 16.10; H178 2.60 6.54 17.32; H179 2.88 6.09 15.77", "the saddle": "Zr157 0.52 4.68 16.44; C158 -2.06 6.78 18.17; C159 -2.02 5.66 19.11; C160 -2.03 4.50 18.39; C161 -2.22 4.83 16.99; C162 -2.31 6.19 16.87; H163 -2.44 7.76 18.45; H164 -1.87 5.75 20.18; H165 -1.92 3.49 18.78; H166 -2.35 4.11 16.18; H167 -2.42 6.74 15.94; N176 0.67 6.49 17.64; H177 -0.83 6.88 18.03; H178 1.20 6.51 18.50; H179 0.94 7.33 17.12", "the path's end": "Zr157 0.64 4.53 16.35; C158 -3.64 7.61 18.71; C159 -3.03 6.56 19.58; C160 -2.78 5.46 18.84; C161 -3.20 5.71 17.46; C162 -3.71 6.95 17.37; H163 -4.63 7.92 19.07; H164 -2.84 6.69 20.64; H165 -2.34 4.53 19.18; H166 -3.09 4.99 16.66; H167 -4.10 7.43 16.48; N176 0.34 6.02 17.72; H177 -3.04 8.53 18.69; H178 -0.43 6.13 18.37; H179 0.86 6.89 17.69"}, "notes_on_the_results": {"doubts": ["Intermediate 1 lies 0.70 eV above the path's start. No path up to it was converged, so a higher saddle may lie there."]}, "run_times": ["search for the lowest product with the learned potential PET-MAD and D3(BJ), 4 runs (179 to 197 atoms): 785 to 1,199 s each on 16 vCPUs (AMD EPYC, Intel Xeon).", "first guesses at the step's saddles with the learned potential PET-MAD and D3(BJ), 4 runs (179 to 197 atoms): 811 to 1,323 s each on 16 vCPUs (AMD EPYC, Intel Xeon).", "relaxations with a learned potential, and not DFT, 5 runs (168 to 187 atoms): 28 to 66 s each on one shared H100.", "checks of the proposed structures with the learned potential PET-MAD and D3(BJ), 5 runs (179 to 197 atoms): 100 to 530 s each on 8 vCPUs (AMD EPYC, Intel Xeon).", "search for the step's paths with the learned potential PET-MAD and D3(BJ) (179 atoms): 9,287 s on 16 vCPUs (Intel Xeon).", "searches for saddles and their ends with a learned potential, and not DFT, 3 runs (179 atoms): 43 to 585 s each on one shared H100.", "single points of a molecule or a capped cluster in HSE06-D3(BJ), ωB97M-V, r²SCAN+rVV10, in a triple-zeta basis, in PySCF, 7 runs (4 to 24 atoms): 7 to 287 s each on 8 vCPUs (Intel Xeon).", "CCSD(T) of a molecule or a capped cluster in a triple-zeta basis, with MP2 in a quadruple-zeta one, in PySCF, 4 runs (20 to 24 atoms): 1,162 to 2,279 s each on 16 vCPUs (AMD EPYC).", "CCSD(T) of a molecule or a capped cluster in a triple-zeta basis, with MP2 in a quadruple-zeta one, in PySCF, 3 runs (4 to 13 atoms): 7 to 192 s each on 8 vCPUs (AMD EPYC, Intel Xeon)."]}